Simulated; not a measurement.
{"molecule": "HfOCl", "what": "How chlorooxohafnium ionises, takes up an electron and breaks into ions, in the gas", "formula": "ClHfO", "about": "Each species is calculated as one molecule in vacuum, in its lowest form found. Molecules are chosen to fill series, and some have never been made.", "series": ["The ions of MOCl, in the gas", "The ions of Hf(O)X, in the gas", "The ions of HfOClₙ, in the gas", "Ions by the loss of O from MOCl, in the gas", "Ions by the loss of O from Hf(O)X, in the gas", "Ions by the loss of O from HfOClₙ, in the gas", "Ions by the loss of Cl from MOCl, in the gas", "Ions by the loss of X from Hf(O)X, in the gas"], "method": {"program": "PySCF 2.15.1, with density fitting. Our own code converges most of its orbitals, by direct minimisation, moves the atoms, and does some of its sums in a faster order.", "structures": "Relaxed in ωB97X-D3(BJ) and def2-TZVP (def2-SVP on C and H past 12 atoms), with core potentials beyond Kr, and with diffuse s and p functions for an anion. Differences of its forces gave the harmonic vibrations. Hirshfeld's charges and spins rest on spherical, spin-restricted Hartree–Fock atoms in their ground configurations, with fractional fillings.", "search": "A neutral's shapes, conformers and spins were searched with the learned potential OrbMol-v2, and then with DFT. Each ion was relaxed in its likely spins, first in def2-SVP, from the neutral's structure, from forms that the potential proposed and, with up to 8 atoms, from stretched and bent ones. It's the lowest form that any start reached, even if its bonds changed. Other isomers weren't searched for, and may lie lower.", "energies": "Differences of single points on those structures, with all electrons and scalar relativity (X2C), in x2c-TZVPPall with diffuse s, p and d functions (on H, x2c-TZVPall with a diffuse s). Each electronic state is the lowest found in ωB97X-D3(BJ), and the other methods start from it. Open shells are unrestricted, and so is a singlet where that was found to lower it. The main method is ωB97M-V, whose VV10 term is added after convergence, and B2GP-PLYP is a double hybrid. Each species has the spin that is lowest in ωB97M-V, unless all three other functionals put another lower. PBE0, and r²SCAN more so, tend to spread a hole or an extra electron too widely, which makes such ions too stable. An anion counts only if it holds its electron, in ωB97M-V and at its own structure, since the energy of one that doesn't depends on the basis.", "CCSD(T)": "On BHandHLYP's determinant of the same state, in x2c-QZVPPall with diffuse s to f functions (on H, x2c-TZVPPall with diffuse s and p). The empty orbitals are cut to the natural ones with fillings over about 10⁻⁴, and MP2 adds the rest. The valence is correlated, with the outer core of groups 1 to 12 and the filled d shell of groups 13 and 14. It isn't extrapolated to a complete basis.", "shared_terms": "Every method's value includes the same spin–orbit shift, from two-component X2C with Boettger's screening, in a split-valence basis, with 30% exact and 70% non-collinear Slater exchange, whose spin part is scaled where a transition metal's spin would otherwise change. In tests that scaling itself lowered a state by up to 0.14 eV (2% of an ionisation energy), and which states had it isn't recorded. The shift can also miss much of a degenerate level's lowering, which matters most in small radicals of heavy metals. Adiabatic values and thresholds are for 0 K, with the same unscaled zero-point energies. Vertical ones have none. An affinity is positive where the anion lies below the neutral.", "neutrals_whose_search_was_refined_in_PBE0-D3(BJ)_in_dft": ["HfCl"]}, "checks_against_measurements": ["On 24 measured vertical ionisation energies of transition metals' compounds (d⁰ and d¹⁰ halides and oxides, metallocenes and two carbonyls), ωB97M-V is off by a mean of 0.22 eV (2.3%), which passes the limit of 5% that was set beforehand, as do its trends. It had no case like this one, so this counts as unchecked.", "On 23 measured adiabatic ionisation energies of transition metals' compounds (small oxides, carbonyls, Cp compounds and three monofluorides), ωB97M-V is off by a mean of 0.22 eV (2.9%), which passes the limit of 5% that was set beforehand, as do its trends. It had no case like this one, so this counts as unchecked.", "On 36 measured adiabatic electron affinities of transition metals' compounds (mostly oxides and carbonyls, with only two halides), ωB97M-V is off by a mean of 0.20 eV (9.8%), which passes the limit of 12% that was set beforehand, as do its trends. It had no case like this one, so this counts as unchecked.", "On 14 measured vertical detachment energies (two thirds of them of metal halides' closed-shell anions), ωB97M-V is off by a mean of 0.13 eV (2.7%), but that is too few to judge. It gave no value for 1 more. Its mean signed error is -2.0%, and its largest is 0.22 eV. Its differences between related molecules are 17% off, and 5 of the 5 that are clearly not zero have the right sign. The other methods' mean errors are PBE0-D3(BJ) 11.1% on 14, r²SCAN-D4 15.0% on 14, B2GP-PLYP-D3(BJ) 5.4% on 14, CCSD(T) 1.2% on 14.", "On 16 measured thresholds of dissociative ionisation (of halomethanes, three hydrides and three carbonyls), ωB97M-V is off by a mean of 0.25 eV (2.1%), which passes the limit of 3% that was set beforehand, as do its trends. It had no case like this one, so this counts as unchecked.", "Vertical affinities and the other thresholds have no check of their own."], "check_of_the_search": "120 of these molecules, of up to 25 atoms, were drawn at random and calculated again from other starts, with twice the search. Of 63 main-group ones, 59 kept their ionisation energies and adiabatic affinity within 0.05 eV (about 0.5% of an ionisation energy), and in 1 a value changed by over 0.2 eV or only one search found the ion. Of 57 with a transition metal, 54 kept their ionisation energies and adiabatic affinity within 0.05 eV (about 0.5% of an ionisation energy), and in none a value changed by over 0.2 eV or only one search found the ion.", "check_in_a_second_code": "Psi4 1.11 repeated ωB97M-V's single points for 56 small molecules drawn at random, from its own first guess and with no search for the electronic state. Of 99 adiabatic ionisation energies and affinities, 88 agree within 0.02 eV (about 0.2% of an ionisation energy, or 1% of an affinity), and 9 differ by over 0.1 eV. In 8 of those Psi4's total energies are the higher, as they would be if it stopped in a higher state. The median difference is 0.3 meV. ", "doubts": ["Some of these results are doubtful; see the notes after them."], "ionisation": {"vertical_ionisation_energy": {"eV": {"ωB97M-V": 7.77, "PBE0-D3(BJ)": 7.85, "r²SCAN-D4": 7.85, "B2GP-PLYP-D3(BJ)": 7.74, "CCSD(T)": 7.7}, "agreement": "They agree on its sign, and span 0.15 eV (2% of ωB97M-V's).", "of_which_eV": {"spin–orbit": 0.0}}, "adiabatic_ionisation_energy": {"eV": {"ωB97M-V": 7.64, "PBE0-D3(BJ)": 7.71, "r²SCAN-D4": 7.71, "B2GP-PLYP-D3(BJ)": 7.66, "CCSD(T)": 7.63}, "agreement": "They agree on its sign, and span 0.08 eV (1% of ωB97M-V's).", "of_which_eV": {"zero-point": 0.01, "spin–orbit": -0.01}}, "the_ion's_relaxation_from_the_neutral's_structure_in_ωB97M-V_eV": -0.13, "the_orbital_that_is_emptied_in_ωB97M-V": {"percent_on": {"Hf 6s": 63, "Hf 5d": 23, "beyond the free atoms' filled and partly filled shells": 10}, "rms_radius_Å": 1.8, "without_that_electron_it_is_a": "singlet"}}, "attachment": {"vertical_electron_affinity": {"eV": {"ωB97M-V": 1.93, "PBE0-D3(BJ)": 1.76, "r²SCAN-D4": 1.62, "B2GP-PLYP-D3(BJ)": 1.83, "CCSD(T)": 2.04}, "agreement": "They agree on its sign, and span 0.42 eV (22% of ωB97M-V's).", "of_which_eV": {"spin–orbit": 0.0}}, "adiabatic_electron_affinity": {"eV": {"ωB97M-V": 2.0, "PBE0-D3(BJ)": 1.79, "r²SCAN-D4": 1.64, "B2GP-PLYP-D3(BJ)": 1.9, "CCSD(T)": 2.13}, "agreement": "They agree on its sign, and span 0.49 eV (24% of ωB97M-V's).", "of_which_eV": {"zero-point": 0.01, "spin–orbit": -0.01}}, "anion's_vertical_detachment_energy": {"eV": {"ωB97M-V": 2.1, "PBE0-D3(BJ)": 1.91, "r²SCAN-D4": 1.77, "B2GP-PLYP-D3(BJ)": 1.98, "CCSD(T)": 2.19}, "agreement": "They agree on its sign, and span 0.42 eV (20% of ωB97M-V's).", "of_which_eV": {"spin–orbit": 0.0}}, "the_ion's_relaxation_from_the_neutral's_structure_in_ωB97M-V_eV": -0.06, "the_extra_electron's_orbital_in_the_relaxed_anion_in_ωB97M-V": {"percent_on": {"Hf 6s": 68, "Hf 5d": 17, "beyond the free atoms' filled and partly filled shells": 10}, "rms_radius_Å": 2.1, "without_that_electron_it_is_a": "doublet"}}, "breaking": {"a_threshold_is": "The least energy that an electron has to bring, for two parts at rest in their lowest forms. An ion can appear later than that, since no barrier or rate of breaking is calculated, and attachment happens only at the molecule's resonances, which aren't calculated either. A negative threshold means that the step gives out energy. To break a bond into neutrals or an ion pair, an electron usually has to excite the molecule first, which can take several eV more than the energy given. Only the breaks that are listed were calculated, and another, such as one within a ligand or the loss of H2 or HX, may need less.", "breaks": [{"parts": [{"species": "HfCl", "name": "hafnium monochloride", "spins": {"HfCl": "doublet", "HfCl⁺": "singlet", "HfCl⁻": "triplet"}, "in_ωB97M-V_eV": {"adiabatic ionisation energy": 6.98, "adiabatic electron affinity": 0.33}}, {"species": "O", "name": "oxygen atom", "spins": {"O": "triplet", "O⁺": "quartet", "O⁻": "doublet"}, "in_ωB97M-V_eV": {"adiabatic ionisation energy": 13.79, "adiabatic electron affinity": 1.47}}], "thresholds": [{"bond dissociation energy at 0 K": "HfOCl → HfCl + O", "eV": {"ωB97M-V": 7.3, "PBE0-D3(BJ)": 7.53, "r²SCAN-D4": 7.89, "B2GP-PLYP-D3(BJ)": 7.66, "CCSD(T)": 7.45}, "agreement": "They agree on its sign, and span 0.59 eV (8% of ωB97M-V's).", "of_which_eV": {"zero-point": -0.07, "spin–orbit": -0.17}}, {"dissociative ionisation": "e⁻ + HfOCl → HfCl⁺ + O + 2 e⁻", "eV": {"ωB97M-V": 14.29, "PBE0-D3(BJ)": 14.45, "r²SCAN-D4": 14.72, "B2GP-PLYP-D3(BJ)": 14.63, "CCSD(T)": 14.52}, "agreement": "They agree on its sign, and span 0.43 eV (3% of ωB97M-V's).", "of_which_eV": {"zero-point": -0.06, "spin–orbit": -0.06}, "dissociation_energy_of_HfOCl⁺_into_these_in_ωB97M-V_eV": 6.65}, {"dissociative ionisation": "e⁻ + HfOCl → HfCl + O⁺ + 2 e⁻", "eV": {"ωB97M-V": 21.09, "PBE0-D3(BJ)": 21.36, "r²SCAN-D4": 21.58, "B2GP-PLYP-D3(BJ)": 21.31, "CCSD(T)": 20.95}, "agreement": "They agree on its sign, and span 0.63 eV (3% of ωB97M-V's).", "of_which_eV": {"zero-point": -0.07, "spin–orbit": -0.17}, "dissociation_energy_of_HfOCl⁺_into_these_in_ωB97M-V_eV": 13.45}, {"dissociative attachment": "e⁻ + HfOCl → HfCl⁻ + O", "eV": {"ωB97M-V": 6.97, "PBE0-D3(BJ)": 7.03, "r²SCAN-D4": 7.29, "B2GP-PLYP-D3(BJ)": 7.3, "CCSD(T)": 7.07}, "agreement": "They agree on its sign, and span 0.33 eV (5% of ωB97M-V's).", "of_which_eV": {"zero-point": -0.08, "spin–orbit": -0.02}, "dissociation_energy_of_HfOCl⁻_into_these_in_ωB97M-V_eV": 8.97}, {"dissociative attachment": "e⁻ + HfOCl → HfCl + O⁻", "eV": {"ωB97M-V": 5.83, "PBE0-D3(BJ)": 6.17, "r²SCAN-D4": 6.4, "B2GP-PLYP-D3(BJ)": 6.29, "CCSD(T)": 6.06}, "agreement": "They agree on its sign, and span 0.57 eV (10% of ωB97M-V's).", "of_which_eV": {"zero-point": -0.07, "spin–orbit": -0.17}, "dissociation_energy_of_HfOCl⁻_into_these_in_ωB97M-V_eV": 7.83}, {"ion pair": "e⁻ + HfOCl → HfCl⁺ + O⁻ + e⁻", "eV": {"ωB97M-V": 12.82, "PBE0-D3(BJ)": 13.09, "r²SCAN-D4": 13.23, "B2GP-PLYP-D3(BJ)": 13.26, "CCSD(T)": 13.13}, "agreement": "They agree on its sign, and span 0.44 eV (3% of ωB97M-V's).", "of_which_eV": {"zero-point": -0.06, "spin–orbit": -0.06}}]}, {"parts": [{"species": "HfO", "name": "hafnium monoxide", "spins": {"HfO": "singlet", "HfO⁺": "doublet", "HfO⁻": "doublet"}, "in_ωB97M-V_eV": {"adiabatic ionisation energy": 7.98, "adiabatic electron affinity": 0.52}}, {"species": "Cl", "name": "chlorine atom", "spins": {"Cl": "doublet", "Cl⁺": "triplet", "Cl⁻": "singlet"}, "in_ωB97M-V_eV": {"adiabatic ionisation energy": 12.99, "adiabatic electron affinity": 3.59}}], "thresholds": [{"bond dissociation energy at 0 K": "HfOCl → HfO + Cl", "eV": {"ωB97M-V": 4.17, "PBE0-D3(BJ)": 4.42, "r²SCAN-D4": 4.77, "B2GP-PLYP-D3(BJ)": 4.26, "CCSD(T)": 4.12}, "agreement": "They agree on its sign, and span 0.65 eV (16% of ωB97M-V's).", "of_which_eV": {"zero-point": -0.03, "spin–orbit": -0.01}}, {"dissociative ionisation": "e⁻ + HfOCl → HfO⁺ + Cl + 2 e⁻", "eV": {"ωB97M-V": 12.16, "PBE0-D3(BJ)": 12.15, "r²SCAN-D4": 12.37, "B2GP-PLYP-D3(BJ)": 12.04, "CCSD(T)": 11.98}, "agreement": "They agree on its sign, and span 0.39 eV (3% of ωB97M-V's).", "of_which_eV": {"zero-point": -0.03, "spin–orbit": -0.02}, "dissociation_energy_of_HfOCl⁺_into_these_in_ωB97M-V_eV": 4.52}, {"dissociative ionisation": "e⁻ + HfOCl → HfO + Cl⁺ + 2 e⁻", "eV": {"ωB97M-V": 17.16, "PBE0-D3(BJ)": 17.39, "r²SCAN-D4": 17.8, "B2GP-PLYP-D3(BJ)": 17.15, "CCSD(T)": 17.02}, "agreement": "They agree on its sign, and span 0.78 eV (5% of ωB97M-V's).", "of_which_eV": {"zero-point": -0.03, "spin–orbit": 0.01}, "dissociation_energy_of_HfOCl⁺_into_these_in_ωB97M-V_eV": 9.53}, {"dissociative attachment": "e⁻ + HfOCl → HfO⁻ + Cl", "eV": {"ωB97M-V": 3.65, "PBE0-D3(BJ)": 3.71, "r²SCAN-D4": 3.79, "B2GP-PLYP-D3(BJ)": 3.8, "CCSD(T)": 3.54}, "agreement": "They agree on its sign, and span 0.26 eV (7% of ωB97M-V's).", "of_which_eV": {"zero-point": -0.04, "spin–orbit": -0.2}, "dissociation_energy_of_HfOCl⁻_into_these_in_ωB97M-V_eV": 5.65}, {"dissociative attachment": "e⁻ + HfOCl → HfO + Cl⁻", "eV": {"ωB97M-V": 0.59, "PBE0-D3(BJ)": 0.9, "r²SCAN-D4": 1.2, "B2GP-PLYP-D3(BJ)": 0.76, "CCSD(T)": 0.6}, "agreement": "They agree on its sign, and span 0.61 eV (103% of ωB97M-V's).", "of_which_eV": {"zero-point": -0.03, "spin–orbit": 0.03}, "dissociation_energy_of_HfOCl⁻_into_these_in_ωB97M-V_eV": 2.58}, {"ion pair": "e⁻ + HfOCl → HfO⁺ + Cl⁻ + e⁻", "eV": {"ωB97M-V": 8.57, "PBE0-D3(BJ)": 8.63, "r²SCAN-D4": 8.8, "B2GP-PLYP-D3(BJ)": 8.53, "CCSD(T)": 8.46}, "agreement": "They agree on its sign, and span 0.34 eV (4% of ωB97M-V's).", "of_which_eV": {"zero-point": -0.03, "spin–orbit": 0.02}}]}], "notes": ["In ωB97M-V the lowest dissociative ionisation here is e⁻ + HfOCl → HfO⁺ + Cl + 2 e⁻, at 12.16 eV. It's the lowest in the other methods too.", "In ωB97M-V the lowest dissociative attachment here is e⁻ + HfOCl → HfO + Cl⁻, at 0.59 eV. It's the lowest in the other methods too."]}, "structures": [{"species": "HfOCl", "spin": "doublet", "⟨S²⟩_in_ωB97M-V": 0.75, "starts_relaxed": {"by the learned potential": 8, "by DFT": 5}, "in_ωB97X-D3(BJ)": {"parts": [{"part": "Hf", "count": 1, "Hirshfeld_charge_e": 0.71, "Hirshfeld_spin": 0.97}, {"part": "O", "count": 1, "distances_Å": {"Hf–O": 1.736}, "Hirshfeld_charge_e": -0.48, "Hirshfeld_spin": 0.0}, {"part": "Cl", "count": 1, "distances_Å": {"Hf–Cl": 2.355}, "Hirshfeld_charge_e": -0.23, "Hirshfeld_spin": 0.03}], "angles_degrees": {"Cl–Hf–O": [113]}, "zero_point_energy_eV": 0.094, "harmonic_wavenumbers_cm⁻¹": "162 376 975", "atoms_Å": "Hf 0.000 0.000 0.000; O -0.178 -1.712 0.225; Cl 1.892 0.886 1.086"}}, {"species": "HfOCl⁺", "spin": "singlet", "spins_relaxed": ["singlet", "triplet"], "starts_relaxed": {"by the learned potential": 40, "by DFT": 10}, "in_ωB97X-D3(BJ)": {"parts": [{"part": "Hf", "count": 1, "Hirshfeld_charge_e": 1.43}, {"part": "O", "count": 1, "distances_Å": {"Hf–O": 1.701}, "Hirshfeld_charge_e": -0.36}, {"part": "Cl", "count": 1, "distances_Å": {"Hf–Cl": 2.275}, "Hirshfeld_charge_e": -0.06}], "angles_degrees": {"Cl–Hf–O": [108]}, "zero_point_energy_eV": 0.104, "harmonic_wavenumbers_cm⁻¹": "196 441 1039", "atoms_Å": "Hf 0.000 0.000 0.000; O -0.253 -1.679 0.110; Cl 1.927 0.489 1.106"}}, {"species": "HfOCl⁻", "spin": "singlet", "spins_relaxed": ["singlet", "triplet"], "starts_relaxed": {"by the learned potential": 40, "by DFT": 10}, "in_ωB97X-D3(BJ)": {"parts": [{"part": "Hf", "count": 1, "Hirshfeld_charge_e": -0.05}, {"part": "O", "count": 1, "distances_Å": {"Hf–O": 1.768}, "Hirshfeld_charge_e": -0.58}, {"part": "Cl", "count": 1, "distances_Å": {"Hf–Cl": 2.448}, "Hirshfeld_charge_e": -0.37}], "angles_degrees": {"Cl–Hf–O": [117]}, "zero_point_energy_eV": 0.083, "harmonic_wavenumbers_cm⁻¹": "131 303 912", "atoms_Å": "Hf 0.000 0.000 0.000; O -0.224 -1.730 0.288; Cl 1.918 1.079 1.073"}}], "notes_on_the_results": {"doubts": ["In the reference determinant of B2GP-PLYP-D3(BJ), HfCl is a mixture of spins (⟨S²⟩ is 0.90, against 0.75 for a pure doublet), which makes B2GP-PLYP-D3(BJ) less sure.", "In ωB97M-V, HfCl⁺ is a mixture of spins (⟨S²⟩ is 0.39, against 0.00 for a pure singlet), and no energy is corrected for that."]}, "run_times": ["search over shapes, conformers and spins, with the learned potential OrbMol-v2, 2 runs (2 to 3 atoms): 13 to 15 s each on 4 vCPUs (AMD EPYC).", "ωB97X-D3(BJ) relaxations of a neutral species, with its vibrations, and its single points in four functionals and with spin–orbit coupling, and its ions at that structure, its Hartree–Fock orbitals and its dipole in small fields, in PySCF, 5 runs (1 to 3 atoms): 20 to 431 s each on 4 vCPUs (AMD EPYC).", "CCSD(T) in a quadruple-zeta basis, in PySCF, 3 runs (3 atoms): 64 to 200 s each on 8 vCPUs (AMD EPYC, Intel Xeon).", "search over the ions' shapes, conformers and spins, with the learned potential OrbMol-v2 (3 atoms): 26 s on 4 vCPUs (AMD EPYC).", "ωB97X-D3(BJ) relaxations of a cation, with its vibrations, and its single points in four functionals and with spin–orbit coupling, in PySCF, 5 runs (1 to 3 atoms): 7 to 208 s each on 4 vCPUs (AMD EPYC).", "ωB97X-D3(BJ) relaxations of an anion, with its vibrations, and its single points in four functionals and with spin–orbit coupling, in PySCF, 5 runs (1 to 3 atoms): 10 to 401 s each on 4 vCPUs (AMD EPYC).", "CCSD(T) in a quadruple-zeta basis, in PySCF, 12 runs (1 to 2 atoms): 5 to 240 s each on 4 vCPUs (AMD EPYC, Intel Xeon)."]}